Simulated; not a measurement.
{"material": "amorphous SiO₂/largely crystalline HfO₂ with an oxide layer of 50% Dy and 50% Pa", "family": "dipole layers between amorphous silica and largely crystalline hafnia", "design": {"dopant": "Dy", "codopant": "Pa", "share": 50}, "added_cations_1e14_per_cm2": {"Dy": 3.63, "Pa": 3.63}, "method": "Learned potentials made this structure. NEP89 quenched the two films, and PET-MAD relaxed them, and then, with every mass set to 25 u, melted the middle of the stack at 5000 K, held it at 3200 K for 4.5 ps, cooled it to 1400 K in 9 ps and then to 100 K, and relaxed it. r²SCAN in our DFT code at 500 eV (PAW, Γ point, dipole correction) then relaxed it for up to 12 steps, towards 0.12 eV/Å. Atoms tagged 0 stayed where the potentials put them, and those tagged 2 moved as one body. The undoped stacks' and crystalline oxides' values were calculated beforehand in our DFT code, with the same PAW files. A threshold shift is the vacuum step of a blank, which is the same stack with a layer of HfO₂, less this stack's. The learned potential is poor for open 4f shells, so it melted Y in place of Dy, and only the DFT relaxation tells the two apart. There Dy is trivalent, with its 4f electrons held in the core, so their levels are left out of the gap.", "check_against_measurements": "This method missed its check: for six elements, differences between mean shifts were 0.32 V off, where 0.25 was allowed and predicting no change gives 0.44. That supports a large change's direction, and not its size. The other quantities are unchecked. Measured with Dy alone, in other stacks: about −0.25 V from a 1 nm cap, of which an unknown share reached the interface (Van Elshocht et al., Journal of Vacuum Science and Technology B 27, 209, 2009). No measured shift was compared for Pa.", "limits": "There is no silicon channel, gate metal or fixed charge, and the layer was put at the interface by hand. The potentials have no explicit long-range electrostatics. PET-MAD's energies favour large dipoles more than r²SCAN's do, so it probably exaggerates differences between layers. The slab's free faces can set its gap. The melt's height is fixed by an assumed volume for each oxide, which the added thickness mostly repeats.", "note": "This is one small glass. Its step scatters from glass to glass by 0.6 to 1.2 V, depending on the layer, so only the mean of many is a prediction. A state's shares are as our DFT code divides it among the atoms, and another division would give other shares.", "caution": "Some of these results are doubtful; see the notes after them.", "zero_of_the_shifts": "The blank only adds HfO₂ to HfO₂, which should shift nothing, yet its vacuum step lies 0.26 ± 0.05 V from that of the stack with no layer, for an unknown cause. So the zero of these shifts is unsure by about that much, and those from the blank were mostly more negative than the measured ones. This layer's mean shift is negative from the blank and positive from the stack with no layer, so the calculation doesn't show which way it moves a threshold.", "threshold_shift_of_all_cells_V": {"mean": -0.192, "standard_error": 0.068, "cells": 128, "mean_from_the_stack_with_no_layer": 0.073}, "r2SCAN": {"vacuum_step_hafnia_less_silica_eV": -0.83, "slab_gap_eV": 3.271, "highest_filled_state_shares": {"Si": 0.0, "O": 0.95, "Hf": 0.04, "Pa": 0.01, "Dy": 0.0}, "lowest_empty_state_shares": {"Si": 0.0, "O": 0.11, "Hf": 0.01, "Pa": 0.88, "Dy": 0.0}, "threshold_shift_V": -1.011, "largest_force_left_eV_per_angstrom": 0.442, "dopants": {"Dy": {"effective_coordination_number": 5.51, "oxygen_bond_angstrom": 2.266, "share_of_its_oxygens_on_Si": 0.47, "share_of_its_oxygens_on_Hf": 0.42}, "Pa": {"effective_coordination_number": 5.13, "oxygen_bond_angstrom": 2.172, "share_of_its_oxygens_on_Si": 0.21, "share_of_its_oxygens_on_Hf": 0.53}}, "Si_O_Si_bridges": 42, "oxygens_on_one_Si": 13, "O_O_bonds": 0}, "structure_from_the_learned_potentials": {"cell_angstrom": [10.5, 10.5, 30.0], "elements": "Si O O O O Si Si O O O Si O Si O O Si Si O Si Si O O O O O O O Si O O Si O O O O O O O Si O Si Si O O Si O Si O O O O Si O O O O Si O O O Si O O Si O O Si O O Si Si Si O O O O Hf O O Hf Hf O O O O O Hf O O O O O Hf O O O Hf O O O O O O Hf O O Hf Hf Hf O O O O O Hf O O Hf Hf Hf O O Hf O O Hf O O O O Hf Hf O O Hf O Hf O Hf Hf O Hf Hf O O O O O O O O O O Pa Dy O Dy Pa Dy O Pa O Dy O Pa O O O", "tags": "111110100100100011010101010011010011110010011010100100100001111001011011112111211211121112121122212211112122121221111112222221212122112222122222111111111111111111111111", "positions_angstrom": [[6.577, 3.864, 12.062], [7.384, 8.892, 12.488], [2.02, 8.319, 11.422], [9.925, 6.684, 16.574], [5.917, 5.266, 11.792], [1.683, 9.349, 6.106], [9.148, 6.89, 9.77], [3.358, 4.165, 8.702], [4.925, 0.256, 5.864], [8.51, 8.257, 10.311], [9.61, 0.079, 6.29], [5.833, 0.377, 8.33], [3.151, 1.72, 11.628], [0.012, 7.313, 8.982], [5.95, 8.423, 5.534], [5.747, 9.278, 8.6], [8.05, 2.014, 10.206], [10.412, 9.573, 12.189], [7.364, 8.308, 6.378], [4.915, 2.006, 13.929], [2.105, 6.207, 7.949], [8.115, 4.191, 12.664], [8.967, 1.576, 6.112], [0.322, 9.527, 17.117], [4.511, 8.769, 7.655], [5.996, 9.116, 10.197], [7.072, 8.589, 7.962], [4.584, 9.181, 6.061], [2.501, 2.6, 18.479], [2.142, 0.522, 12.012], [1.116, 0.447, 8.411], [4.489, 1.406, 12.485], [8.209, 4.13, 6.802], [3.106, 8.949, 5.383], [8.269, 6.711, 14.05], [2.601, 3.199, 12.083], [9.303, 2.943, 10.772], [7.95, 0.432, 10.647], [8.014, 2.541, 7.034], [8.266, 6.064, 8.703], [5.971, 1.321, 16.492], [0.682, 6.831, 7.578], [0.907, 7.991, 6.499], [9.075, 9.945, 14.912], [7.47, 9.367, 10.939], [1.533, 2.036, 8.396], [8.596, 6.651, 17.498], [8.243, 2.182, 8.606], [1.515, 4.892, 10.278], [2.145, 10.183, 7.418], [6.48, 2.259, 6.627], [1.291, 9.774, 11.387], [10.131, 0.107, 7.848], [10.202, 5.732, 6.922], [5.986, 3.214, 13.472], [7.892, 6.78, 6.209], [8.597, 5.654, 7.153], [3.987, 2.076, 7.436], [8.492, 9.428, 5.971], [9.34, 5.803, 10.982], [1.733, 4.54, 11.85], [3.508, 6.512, 10.215], [2.095, 5.155, 19.019], [5.31, 1.259, 7.068], [0.48, 10.253, 5.412], [3.492, 1.857, 10.047], [3.064, 2.584, 8.634], [1.123, 10.259, 9.853], [4.306, 7.715, 12.555], [2.675, 5.5, 9.269], [3.115, 7.154, 11.702], [9.405, 4.31, 11.66], [8.056, 3.035, 20.128], [9.122, 7.927, 18.718], [1.97, 9.309, 22.803], [7.269, 7.699, 17.2], [5.371, 1.25, 20.488], [1.972, 0.042, 18.991], [8.969, 9.309, 22.802], [2.008, 1.51, 20.41], [0.192, 9.326, 19.244], [3.721, 8.983, 24.616], [5.494, 10.144, 19.193], [8.829, 2.403, 14.921], [0.25, 0.178, 20.934], [1.966, 1.336, 22.602], [5.383, 6.269, 17.001], [0.288, 2.546, 19.882], [8.83, 5.51, 18.788], [5.469, 4.057, 22.802], [0.165, 5.438, 20.967], [8.97, 4.061, 22.805], [3.669, 9.151, 19.102], [3.682, 2.606, 20.718], [3.719, 1.29, 24.556], [0.218, 6.542, 24.566], [3.721, 10.422, 23.085], [3.67, 0.079, 20.895], [7.22, 6.541, 24.561], [1.971, 4.061, 22.8], [1.779, 7.88, 18.796], [3.672, 2.58, 14.763], [3.839, 5.33, 20.874], [3.947, 4.018, 19.2], [0.222, 3.731, 24.615], [4.286, 4.533, 17.169], [5.469, 7.836, 24.192], [0.219, 10.424, 23.086], [8.977, 6.659, 20.518], [7.218, 3.731, 24.617], [7.225, 0.443, 20.978], [0.219, 8.984, 24.615], [8.967, 1.337, 22.605], [7.097, 0.236, 17.024], [7.315, 3.844, 18.497], [9.068, 2.949, 17.667], [2.467, 5.823, 12.554], [9.006, 1.422, 20.512], [5.521, 6.718, 20.457], [8.969, 7.837, 24.192], [8.971, 6.588, 22.608], [3.721, 6.541, 24.564], [5.469, 2.585, 24.191], [5.467, 1.336, 22.605], [0.219, 1.291, 24.558], [1.879, 6.599, 20.481], [7.218, 8.982, 24.616], [0.275, 4.306, 12.516], [5.467, 6.584, 22.608], [7.125, 8.014, 20.285], [8.97, 2.586, 24.191], [1.969, 7.838, 24.196], [0.193, 7.935, 20.724], [3.646, 7.842, 20.631], [0.22, 5.176, 23.093], [5.47, 9.307, 22.8], [3.72, 5.174, 23.09], [7.22, 1.29, 24.562], [7.239, 9.194, 18.626], [7.22, 5.173, 23.09], [1.968, 6.588, 22.611], [1.97, 2.586, 24.188], [7.221, 10.424, 23.088], [3.719, 3.732, 24.616], [6.673, 2.814, 16.632], [7.23, 5.58, 21.054], [0.66, 1.901, 16.564], [5.586, 5.733, 14.967], [6.741, 2.8, 10.843], [4.586, 1.207, 17.223], [5.665, 2.766, 19.192], [7.496, 5.356, 16.858], [8.941, 0.03, 18.931], [9.206, 1.075, 16.354], [7.579, 4.201, 15.021], [5.801, 1.036, 14.869], [6.158, 6.945, 13.15], [0.615, 3.79, 18.024], [3.292, 4.708, 15.254], [0.949, 8.065, 14.521], [1.524, 7.788, 16.52], [1.367, 4.599, 16.329], [2.556, 0.893, 16.876], [5.006, 7.698, 18.471], [9.458, 8.345, 13.705], [5.778, 5.339, 18.926], [3.387, 6.745, 16.173], [3.094, 9.271, 17.01]]}, "structure_after_r2SCAN": {"cell_angstrom": [10.5, 10.5, 30.0], "elements": "Si O O O O Si Si O O O Si O Si O O Si Si O Si Si O O O O O O O Si O O Si O O O O O O O Si O Si Si O O Si O Si O O O O Si O O O O Si O O O Si O O Si O O Si O O Si Si Si O O O O Hf O O Hf Hf O O O O O Hf O O O O O Hf O O O Hf O O O O O O Hf O O Hf Hf Hf O O O O O Hf O O Hf Hf Hf O O Hf O O Hf O O O O Hf Hf O O Hf O Hf O Hf Hf O Hf Hf O O O O O O O O O O Pa Dy O Dy Pa Dy O Pa O Dy O Pa O O O", "tags": "111110100100100011010101010011010011110010011010100100100001111001011011112111211211121112121122212211112122121221111112222221212122112222122222111111111111111111111111", "positions_angstrom": [[6.574, 4.166, 11.806], [7.45, 9.207, 12.476], [2.056, 8.324, 11.373], [9.991, 7.895, 15.943], [6.18, 5.603, 11.285], [1.683, 9.349, 6.106], [9.136, 6.93, 9.753], [3.358, 4.165, 8.702], [4.925, 0.256, 5.864], [8.476, 8.284, 10.316], [9.61, 0.079, 6.29], [5.833, 0.377, 8.33], [3.15, 1.738, 11.639], [0.012, 7.313, 8.982], [5.95, 8.423, 5.534], [5.747, 9.278, 8.6], [8.059, 2.116, 10.193], [10.386, 9.59, 12.058], [7.364, 8.308, 6.378], [4.906, 2.567, 13.856], [2.105, 6.207, 7.949], [8.071, 4.353, 12.535], [8.967, 1.576, 6.112], [0.825, 10.58, 16.685], [4.511, 8.769, 7.655], [6.035, 9.156, 10.21], [7.072, 8.589, 7.962], [4.584, 9.181, 6.061], [2.857, 3.538, 18.121], [2.218, 0.476, 12.018], [1.116, 0.447, 8.411], [4.432, 1.607, 12.628], [8.209, 4.13, 6.802], [3.106, 8.949, 5.383], [8.504, 6.985, 13.715], [2.472, 3.165, 12.043], [9.322, 3.016, 10.751], [8.004, 0.537, 10.59], [8.014, 2.541, 7.034], [8.266, 6.064, 8.703], [6.279, 2.232, 16.42], [0.682, 6.831, 7.578], [0.907, 7.991, 6.499], [9.305, 10.604, 14.746], [7.538, 9.505, 10.9], [1.533, 2.036, 8.396], [8.887, 7.643, 17.119], [8.243, 2.182, 8.606], [1.502, 4.914, 10.27], [2.145, 10.183, 7.418], [6.48, 2.259, 6.627], [1.318, 9.773, 11.369], [10.131, 0.107, 7.848], [10.202, 5.732, 6.922], [5.728, 3.804, 13.157], [7.892, 6.78, 6.209], [8.597, 5.654, 7.153], [3.987, 2.076, 7.436], [8.492, 9.428, 5.971], [9.41, 5.86, 10.932], [1.683, 4.541, 11.841], [3.518, 6.51, 10.207], [2.495, 6.035, 18.69], [5.31, 1.259, 7.068], [0.48, 10.253, 5.412], [3.515, 1.869, 10.058], [3.064, 2.584, 8.634], [1.177, 10.274, 9.843], [4.259, 7.597, 12.643], [2.675, 5.5, 9.269], [3.105, 7.142, 11.678], [9.409, 4.396, 11.615], [8.606, 4.011, 19.793], [9.561, 8.884, 18.312], [2.409, 10.209, 22.39], [7.54, 8.665, 16.987], [5.78, 2.112, 20.074], [2.413, 0.93, 18.627], [9.407, 10.209, 22.389], [2.445, 2.412, 20.032], [0.669, 10.246, 18.85], [4.159, 9.883, 24.203], [5.935, 10.854, 18.926], [9.037, 3.02, 14.698], [0.693, 1.071, 20.539], [2.405, 2.236, 22.189], [5.726, 7.104, 16.656], [0.724, 3.443, 19.525], [9.356, 6.484, 18.318], [5.908, 4.957, 22.389], [0.583, 6.35, 20.558], [9.409, 4.961, 22.392], [4.088, 10.044, 18.718], [4.106, 3.494, 20.337], [4.158, 2.19, 24.143], [0.657, 7.442, 24.154], [4.16, 11.322, 22.672], [4.081, 0.989, 20.499], [7.658, 7.441, 24.148], [2.409, 4.96, 22.388], [2.186, 8.774, 18.348], [3.703, 3.202, 14.728], [4.278, 6.25, 20.484], [4.356, 4.912, 18.852], [0.661, 4.631, 24.202], [4.58, 5.414, 16.838], [5.908, 8.736, 23.779], [0.657, 11.324, 22.674], [9.418, 7.57, 20.123], [7.657, 4.631, 24.204], [7.696, 1.319, 20.477], [0.657, 9.884, 24.202], [9.406, 2.237, 22.192], [7.504, 1.233, 16.873], [7.762, 4.799, 18.224], [9.433, 3.906, 17.261], [2.464, 5.809, 12.533], [9.488, 2.371, 20.134], [5.924, 7.627, 20.058], [9.407, 8.737, 23.78], [9.409, 7.488, 22.195], [4.16, 7.44, 24.151], [5.908, 3.485, 23.778], [5.906, 2.236, 22.193], [0.658, 2.19, 24.145], [2.315, 7.519, 20.085], [7.656, 9.882, 24.203], [0.234, 4.372, 12.527], [5.906, 7.484, 22.195], [7.577, 8.888, 19.938], [9.408, 3.485, 23.778], [2.407, 8.738, 23.783], [0.642, 8.858, 20.322], [4.024, 8.784, 20.291], [0.658, 6.076, 22.68], [5.909, 10.207, 22.387], [4.159, 6.074, 22.678], [7.659, 2.19, 24.15], [7.762, 10.209, 18.405], [7.659, 6.073, 22.677], [2.407, 7.488, 22.198], [2.408, 3.486, 23.775], [7.659, 11.324, 22.676], [4.158, 4.632, 24.203], [6.899, 3.752, 16.439], [7.678, 6.456, 20.601], [1.045, 2.916, 16.277], [5.93, 6.268, 14.632], [6.74, 2.916, 10.766], [4.964, 2.06, 17.308], [6.169, 3.736, 18.982], [7.841, 6.324, 16.527], [9.491, 1.003, 18.507], [9.698, 1.827, 16.078], [7.863, 4.956, 14.799], [5.922, 1.813, 14.862], [6.361, 7.248, 12.704], [0.991, 4.723, 17.684], [3.63, 5.559, 14.884], [1.284, 8.734, 14.235], [2.076, 8.712, 16.097], [1.696, 5.759, 16.046], [2.947, 1.852, 16.544], [5.182, 8.426, 18.117], [9.533, 8.775, 13.897], [6.177, 6.225, 18.543], [3.877, 7.641, 15.69], [3.539, 10.192, 16.571]]}, "notes_on_the_results": {"known_limit": "Where our DFT code holds a lanthanide's 4f shell in the core, it uses pslibrary's PAW files with an added f projector. That projector was set by agreement with VASP, so a repeat in VASP isn't wholly independent. "}, "run_times": ["melt and quench of 2 cells with the learned potential PET-MAD, 64 runs (168 atoms): 2,068 to 5,717 s each on 4 vCPUs (AMD EPYC, Intel Xeon).", "r²SCAN relaxation in our DFT code, 128 runs (168 atoms): 324 to 1,745 s each on 16 vCPUs (AMD EPYC, Intel Xeon).", "HSE06 single point in our DFT code, 4 runs (168 atoms): 558 to 1,203 s each on 16 vCPUs (AMD EPYC, Intel Xeon)."]}